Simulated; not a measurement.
{"material": "monolayer PtSe₂ on Pt(111)", "family": "contacts to monolayer semiconductors", "design": {"channel": "PtSe2", "contact": "Pt", "face": null}, "system": "monolayer PtSe₂ on Pt(111)", "channel": "PtSe₂", "contact": "Pt", "contact_structure": "fcc", "contact_face": "(111)", "method": "One unstrained sheet on a slab of the contact, relaxed in r²SCAN+rVV10 by our DFT code, with 0.1 eV of Gaussian smearing, from a structure that the learned potential PET-MAD had chosen and relaxed. The free sheet's HSE06 band edges, with spin–orbit shifts from r²SCAN in VASP, are placed by the electrostatic potential at the sheet's innermost atoms. The values are the cells' weighted mean.", "check_against_measurements": {"summary": "Against published spectra of 18 monolayers on clean conductors (such as those of Bruix et al.), hole barriers were 0.20 eV off (root mean square, and 0.64 at worst), and the change from one channel to another 0.13 eV off, while three monolayer transistors' electron barriers (Xing et al. and Liu et al.) were 0.16 to 0.63 eV under the calculated ones. The change from one contact to another is much less sure: in those spectra it was 0.23 eV off, no better than predicting no change (0.20), and in devices, mostly of thicker flakes that were calculated as one sheet, it was 0.34 eV off against 0.42, a gain that rests on one laboratory's series, with only 5 of 14 large calculated changes measured at half their size or more. One more measured contact gave no result, as its relaxation didn't settle. A later comparison, with one spectrum each of MoSSe, WSSe, PtTe₂, phosphorene, arsenene and PbI₂ (such as that of Sakano et al.), was worse: their hole barriers were 0.38 eV off (0.73 for phosphorene), and a change of channel 0.41 eV, against 0.73 for predicting none. Beyond those, only the dichalcogenides of Mo and W, PtSe₂, InSe and GaSe were compared. The other properties, the metallic compounds and most of the other contacts weren't.", "properties": {"electron barrier": {"bar": "missed, with an error of 0.23 eV in a change of contact in spectra, against 0.20 for predicting no change, though it met the bar in devices and, over all the spectra, for a change of channel", "least_change_taken_as_resolved": "0.45 eV"}, "hole barrier": {"bar": "missed, with an error of 0.23 eV in a change of contact in spectra, against 0.20 for predicting no change, though it met the bar in devices and, over all the spectra, for a change of channel", "least_change_taken_as_resolved": "0.45 eV"}}, "failed": {"a barrier's change between two contacts, against spectra": "an error in a change of 0.23 eV, against a bar of 0.40 and 0.20 for predicting no change, though it beat that against devices"}}, "limits": "This is an ideal, clean and static contact to an undoped sheet, unlike a metal that is evaporated straight onto one. The free sheet's edges are moved rigidly, which leaves out the contact's screening of the gap and the mixing of their states. Barriers read from transistors can be far lower. Only pure Fe, Co and Ni have spin, and no charge density wave is looked for, though a contact's free top layer can relax into one. The sheet can shift one thin slab's work function by up to about 0.3 eV.", "caution": "Some of these results are doubtful; see the notes after them.", "definitions": "The electron barrier is the sheet's conduction edge less the Fermi level, and the hole barrier the Fermi level less its valence edge. The spacing is between the two facing planes of atoms. The work of separation parts the two without letting either relax.", "free_sheet": {"structure": "1T", "lattice_A": [3.684, 3.684], "ionisation_energy_eV": 5.874, "electron_affinity_eV": 4.133}, "values": {"electron_barrier_eV": 1.178, "hole_barrier_eV": 0.563, "work_function_of_slab_underside_eV": 5.826, "vacuum_level_change_on_adding_sheet_eV": -0.699, "rigid_work_of_separation_J_per_m2": 1.487, "spacing_between_outer_planes_A": 2.296}, "cells": [{"contact_thickness": "4 planes", "contact_strains": [0.0036, 0.0036], "area_A2": 47.03, "weight": 0.5, "values": {"electron_barrier_eV": 1.191, "hole_barrier_eV": 0.551, "work_function_of_slab_underside_eV": 5.846, "vacuum_level_change_on_adding_sheet_eV": -0.706, "rigid_work_of_separation_J_per_m2": 1.43, "spacing_between_outer_planes_A": 2.317}, "largest_force_eV_per_A": 0.039, "structure_from_learned_potential": {"cell_A": [[7.369, 0.0, 0.0], [-3.684, 6.382, 0.0], [0.0, 0.0, 25.898]], "symbols": ["Pt", "Se", "Se", "Pt", "Se", "Se", "Pt", "Se", "Se", "Pt", "Se", "Se", "Pt", "Pt", "Pt", "Pt", "Pt", "Pt", "Pt", "Pt", "Pt", "Pt", "Pt", "Pt", "Pt", "Pt", "Pt", "Pt", "Pt", "Pt", "Pt", "Pt", "Pt", "Pt", "Pt", "Pt", "Pt", "Pt", "Pt", "Pt"], "positions_A": [[3.702, 2.117, 17.543], [3.712, 4.233, 18.895], [5.55, 3.125, 16.146], [1.848, 5.313, 17.538], [1.846, 7.434, 18.898], [3.7, 6.372, 16.27], [7.396, 2.123, 17.538], [7.386, 4.244, 18.868], [9.27, 3.217, 16.147], [5.546, 5.294, 17.534], [5.551, 7.446, 18.894], [7.335, 6.392, 16.142], [0.006, -0.0, 13.864], [2.646, 0.888, 13.87], [0.573, 2.733, 13.863], [-1.598, 4.526, 13.858], [5.288, 1.848, 13.872], [3.134, 3.651, 13.872], [1.039, 5.511, 13.866], [2.632, 5.166, 11.564], [-2.105, 6.078, 11.564], [-0.526, 1.519, 11.564], [4.737, 3.343, 11.564], [4.211, 0.608, 11.564], [2.105, 2.431, 11.564], [0.0, 4.254, 11.564], [1.579, 3.95, 9.298], [4.211, 4.862, 9.298], [5.79, 0.304, 9.298], [3.684, 2.127, 9.298], [-0.526, 5.774, 9.298], [1.053, 1.216, 9.298], [-1.053, 3.039, 9.298], [0.526, 2.735, 7.0], [3.158, 3.647, 7.0], [1.053, 5.47, 7.0], [2.632, 0.912, 7.0], [-1.579, 4.558, 7.0], [0.0, 0.0, 7.0], [5.264, 1.823, 7.0]]}, "structure_after_dft": {"cell_A": [[7.369, 0.0, 0.0], [-3.684, 6.382, 0.0], [0.0, 0.0, 25.898]], "symbols": ["Pt", "Se", "Se", "Pt", "Se", "Se", "Pt", "Se", "Se", "Pt", "Se", "Se", "Pt", "Pt", "Pt", "Pt", "Pt", "Pt", "Pt", "Pt", "Pt", "Pt", "Pt", "Pt", "Pt", "Pt", "Pt", "Pt", "Pt", "Pt", "Pt", "Pt", "Pt", "Pt", "Pt", "Pt", "Pt", "Pt", "Pt", "Pt"], "positions_A": [[3.695, 2.111, 17.518], [3.707, 4.226, 18.854], [5.542, 3.128, 16.125], [1.838, 5.307, 17.519], [1.835, 7.425, 18.855], [3.693, 6.368, 16.268], [7.389, 2.12, 17.519], [7.377, 4.239, 18.826], [9.258, 3.205, 16.126], [5.539, 5.289, 17.516], [5.541, 7.446, 18.853], [7.338, 6.382, 16.125], [0.001, -0.0, 13.875], [2.633, 0.901, 13.839], [0.566, 2.747, 13.838], [-1.588, 4.52, 13.836], [5.274, 1.829, 13.84], [3.15, 3.65, 13.84], [1.025, 5.498, 13.84], [2.632, 5.166, 11.55], [-2.105, 6.078, 11.55], [-0.526, 1.519, 11.55], [4.737, 3.343, 11.55], [4.211, 0.608, 11.55], [2.105, 2.431, 11.55], [0.0, 4.254, 11.55], [1.579, 3.95, 9.311], [4.211, 4.862, 9.311], [5.79, 0.304, 9.311], [3.684, 2.127, 9.311], [-0.526, 5.774, 9.311], [1.053, 1.216, 9.311], [-1.053, 3.039, 9.311], [0.526, 2.735, 7.043], [3.158, 3.647, 7.043], [1.053, 5.47, 7.043], [2.632, 0.912, 7.043], [-1.579, 4.558, 7.043], [0.0, 0.0, 7.043], [5.264, 1.823, 7.043]]}}, {"contact_thickness": "5 planes", "contact_strains": [0.0036, 0.0036], "area_A2": 47.03, "weight": 0.5, "values": {"electron_barrier_eV": 1.166, "hole_barrier_eV": 0.575, "work_function_of_slab_underside_eV": 5.807, "vacuum_level_change_on_adding_sheet_eV": -0.692, "rigid_work_of_separation_J_per_m2": 1.543, "spacing_between_outer_planes_A": 2.274}, "largest_force_eV_per_A": 0.004, "structure_from_learned_potential": {"cell_A": [[7.369, 0.0, 0.0], [-3.684, 6.382, 0.0], [0.0, 0.0, 28.182]], "symbols": ["Pt", "Se", "Se", "Pt", "Se", "Se", "Pt", "Se", "Se", "Pt", "Se", "Se", "Pt", "Pt", "Pt", "Pt", "Pt", "Pt", "Pt", "Pt", "Pt", "Pt", "Pt", "Pt", "Pt", "Pt", "Pt", "Pt", "Pt", "Pt", "Pt", "Pt", "Pt", "Pt", "Pt", "Pt", "Pt", "Pt", "Pt", "Pt", "Pt", "Pt", "Pt", "Pt", "Pt", "Pt", "Pt"], "positions_A": [[0.796, -0.158, 19.822], [0.793, 1.963, 21.182], [2.647, 0.902, 18.555], [-1.034, 3.028, 19.827], [-1.024, 5.144, 21.179], [0.813, 4.036, 18.43], [4.495, -0.176, 19.819], [4.499, 1.976, 21.179], [6.284, 0.92, 18.428], [2.659, 3.033, 19.822], [2.649, 5.154, 21.153], [4.533, 4.126, 18.431], [-0.014, 0.039, 16.152], [2.637, 0.91, 16.15], [0.551, 2.758, 16.159], [-1.603, 4.562, 16.158], [5.278, 1.797, 16.156], [3.205, 3.643, 16.15], [1.034, 5.435, 16.146], [2.632, 5.166, 13.843], [-2.105, 6.078, 13.843], [-0.526, 1.519, 13.843], [4.737, 3.343, 13.843], [4.211, 0.608, 13.843], [2.105, 2.431, 13.843], [0.0, 4.254, 13.843], [1.579, 3.95, 11.567], [4.211, 4.862, 11.567], [5.79, 0.304, 11.567], [3.684, 2.127, 11.567], [-0.526, 5.774, 11.567], [1.053, 1.216, 11.567], [-1.053, 3.039, 11.567], [0.526, 2.735, 9.301], [3.158, 3.647, 9.301], [1.053, 5.47, 9.301], [2.632, 0.912, 9.301], [-1.579, 4.558, 9.301], [0.0, 0.0, 9.301], [5.264, 1.823, 9.301], [-0.526, 1.519, 7.0], [2.105, 2.431, 7.0], [0.0, 4.254, 7.0], [-2.105, 6.078, 7.0], [4.737, 3.343, 7.0], [2.632, 5.166, 7.0], [4.211, 0.608, 7.0]]}, "structure_after_dft": {"cell_A": [[7.369, 0.0, 0.0], [-3.684, 6.382, 0.0], [0.0, 0.0, 28.182]], "symbols": ["Pt", "Se", "Se", "Pt", "Se", "Se", "Pt", "Se", "Se", "Pt", "Se", "Se", "Pt", "Pt", "Pt", "Pt", "Pt", "Pt", "Pt", "Pt", "Pt", "Pt", "Pt", "Pt", "Pt", "Pt", "Pt", "Pt", "Pt", "Pt", "Pt", "Pt", "Pt", "Pt", "Pt", "Pt", "Pt", "Pt", "Pt", "Pt", "Pt", "Pt", "Pt", "Pt", "Pt", "Pt", "Pt"], "positions_A": [[0.782, -0.153, 19.764], [0.77, 1.963, 21.103], [2.639, 0.902, 18.526], [-1.044, 3.029, 19.751], [-1.027, 5.134, 21.102], [0.808, 4.042, 18.362], [4.483, -0.18, 19.762], [4.494, 1.99, 21.102], [6.277, 0.917, 18.361], [2.655, 3.039, 19.764], [2.64, 5.156, 21.073], [4.521, 4.127, 18.362], [-0.029, 0.035, 16.128], [2.633, 0.91, 16.146], [0.544, 2.745, 16.123], [-1.595, 4.564, 16.123], [5.267, 1.803, 16.123], [3.206, 3.654, 16.128], [1.038, 5.425, 16.127], [2.632, 5.166, 13.826], [-2.105, 6.078, 13.826], [-0.526, 1.519, 13.826], [4.737, 3.343, 13.826], [4.211, 0.608, 13.826], [2.105, 2.431, 13.826], [0.0, 4.254, 13.826], [1.579, 3.95, 11.58], [4.211, 4.862, 11.58], [5.79, 0.304, 11.58], [3.684, 2.127, 11.58], [-0.526, 5.774, 11.58], [1.053, 1.216, 11.58], [-1.053, 3.039, 11.58], [0.526, 2.735, 9.342], [3.158, 3.647, 9.342], [1.053, 5.47, 9.342], [2.632, 0.912, 9.342], [-1.579, 4.558, 9.342], [0.0, 0.0, 9.342], [5.264, 1.823, 9.342], [-0.526, 1.519, 7.064], [2.105, 2.431, 7.064], [0.0, 4.254, 7.064], [-2.105, 6.078, 7.064], [4.737, 3.343, 7.064], [2.632, 5.166, 7.064], [4.211, 0.608, 7.064]]}}], "notes_on_the_results": {"notes": ["the sheet is chemically bound, by over 1 J/m², so mixed states may lie in its gap, and the barriers only say where the free sheet's edges would lie"]}, "run_times": ["starting structure from the learned potential PET-MAD, 2 runs (40 to 47 atoms): 21 to 23 s each on 16 vCPUs (Intel Xeon).", "r²SCAN+rVV10 relaxation in our DFT code, 2 runs (40 to 47 atoms): 84 to 278 s each on 16 vCPUs (AMD EPYC, Intel Xeon).", "r²SCAN+rVV10 single point in our DFT code, 2 runs (40 to 47 atoms): 136 to 252 s each on 16 vCPUs (AMD EPYC).", "r²SCAN+rVV10 single points on the whole and its two parts in our DFT code, 2 runs (40 to 47 atoms): 98 to 135 s each on 16 vCPUs (AMD EPYC, Intel Xeon)."]}